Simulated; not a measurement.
{"formula": "Co3Pd", "space_group": "I4/mmm", "property": "plasma frequency and Fermi velocity", "method": {"name": "r²SCAN", "program": "The DFT code and BoltzTraP2 26.3.1", "known_error": "In our tests on 28 metals, its plasma frequencies missed the measured ones by 13% in the median and were mostly too high, most of all in the magnets Fe and FeSn, at 1.7 and 2.6 times the measured."}, "notes": ["BoltzTraP2 interpolated the bands from 380 irreducible k-points. The sums over the Fermi surface are at 300 K, without spin–orbit coupling. The plasma frequency is Drude's, unscreened. All electrons are taken to have one mean free path λ, which isn't calculated. Correlations that make electrons heavier are left out.", "These are the figures of the magnetic order that is given, and can change much with that order.", "The remaining notes are on the crystal's structure and ground state.", "r²SCAN puts the magnetic metals Cr, Fe and Co too low in energy beside many of their compounds, so one that has been made can seem unstable, most of all where that element is among its competing phases.", "r²SCAN can give a metal moments that are too large, or that the real one lacks, and can choose the wrong order."], "caution": "The crystal's structure or ground state is in some doubt; see the notes after the results.", "structure": {"cell": {"a": 3.657, "c": 7.195}, "sites": [["Co", "2a", 0, 0, 0], ["Co", "4d", 0, 0.5, 0.25], ["Pd", "2b", 0, 0, 0.5]], "relaxed_in": "r²SCAN", "starting_structure": "a calculated one from the Alexandria database"}, "values": {"plasma_frequency_eV": 6.67, "rms_fermi_velocity_1e5_m_per_s": 5.87, "resistivity_times_mean_free_path_1e-16_ohm_m2": 8.15, "lowest_plasma_frequency_eV": 6.55, "highest_plasma_frequency_eV": 6.92, "resistivity_times_mean_free_path_along_best_axis_1e-16_ohm_m2": 7.84, "resistivity_times_mean_free_path_along_worst_axis_1e-16_ohm_m2": 8.31, "spin_polarisation_of_current_percent": 54}, "ground_state": {"method": "r²SCAN", "program": "dft", "energy_above_hull_meV_per_atom": 65, "magnetic_order": "ferromagnetic"}, "notes_on_the_results": {"notes": ["The plasma frequency is 6.55 eV in the ab plane and 6.92 along c, with a root mean square of 6.67.", "The resistivity times λ is 8.31 × 10⁻¹⁶ Ω m² in the ab plane and 7.84 along c, with a harmonic mean of 8.15.", "The mean plasma frequency is 5.86 eV for the majority spin and 3.20 eV for the minority spin, which add in squares. In these sums the two spins have 0.13 and 0.47 states per eV and atom, with root-mean-square velocities of 11.2 and 3.17 × 10⁵ m/s. With one relaxation time, the current's spin polarisation is 54%, in favour of the majority spin.", "The remaining notes are on the crystal's structure and ground state.", "Another structure of this formula, one built by analogy with a form of Co₃Pt, in space group P6_3/mmc, lies 41 meV per atom below the crystal."]}, "run_times": {"this_property": ["r²SCAN single point with band energies, 3 runs (4 atoms, 4,500 k-points, spin-polarised): from 12 s (bands at 153 k-points) to 17 s (bands at 320 k-points) on 16 vCPUs (AMD EPYC), summing to 43 s.", "BoltzTraP2, band interpolation and Boltzmann transport, 2 runs (4 atoms, 11 bands): 22 s (380 irreducible k-points) and 23 s (153 irreducible k-points) on 4 vCPUs (AMD EPYC).", "Together these used 14 vCPU-minutes."]}}